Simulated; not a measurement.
{"formula": "NdS2", "space_group": "P2_1/c", "property": "effective masses", "method": {"name": "r²SCAN without spin–orbit coupling or phonons, as the bare bands' conductivity masses, averaged over each edge's carriers at 300 K", "program": "Our DFT code and BoltzTraP2 26.3.1"}, "notes": ["A carrier's mass is the harmonic mean over directions.", "The distance to the next band is the least at one k-point, among the states within 0.1 eV of the edge.", "Real 4f levels, which are left out, can lie within the gap, and then take the place of a band edge.", "Spin–orbit coupling splits a degenerate valence top, and can make the holes' density-of-states mass lighter.", "Coordinates of k are in the reciprocal axes of the conventional cell.", "The remaining notes are on the crystal's structure and ground state.", "Nd is calculated as trivalent, with its 4f electrons held in the core, so their moment and levels are left out. Its PAW file is pslibrary's, regenerated with an added f projector that was set by agreement with VASP."], "caution": "Some of these results are doubtful; see the notes after them.", "values": {"electron_mass_mₑ": 0.38, "electron_masses_by_direction_mₑ": {"along c": 0.32, "along b": 0.34, "along a": 0.59}, "electron_density_of_states_mass_mₑ": 0.39, "effective_density_of_conduction_states_at_300_K_per_cm3": 6.2e+18, "conduction_bottom_at": "Γ", "distance_to_the_next_conduction_band_eV": 1.39, "hole_mass_mₑ": 0.45, "hole_masses_by_direction_mₑ": {"along c": 0.24, "along b": 0.43, "along a": 7.7}, "hole_density_of_states_mass_mₑ": 1.8, "effective_density_of_valence_states_at_300_K_per_cm3": 6e+19, "valence_top_at": "zone-boundary point k = (0.5, 0.5, −0.5)", "distance_to_the_next_valence_band_eV": 0.0}, "structure": {"cell": {"a": 8.13, "b": 4.052, "c": 8.074, "beta": 90.05}, "sites": [["Nd", "4e", 0.2244, 0.2099, 0.3704], ["S", "4e", 0.1328, 0.7383, 0.1255], ["S", "4e", 0.4973, 0.6545, 0.3928]], "relaxed_in": "r²SCAN", "starting_structure": "a calculated one from the Materials Project"}, "ground_state": {"method": "r²SCAN", "program": "our DFT code", "energy_above_hull_meV_per_atom": 0, "magnetic_order_without_4f_moments": "none"}, "notes_on_the_results": {"notes": ["Two bands meet at the valence top.", "The gap of these bands, 0.64 eV, is well under HSE06's, 1.08, so a light band's mass is probably too light.", "The remaining notes are on the crystal's structure and ground state.", "At its size, the gap in r²SCAN is typically 20 to 40% too narrow, by our tests, and can be under half the real one."], "on_the_method": {"known_error": "These bands' gap is far from HSE06's, which our tests don't cover, and a light band's mass can then be off by a factor of two or more."}}, "run_times": {"this_property": ["Our DFT code, r²SCAN single point with band energies, 6 runs (12 atoms, 80 k-points): from 9 s (bands at 59 k-points) to 13 s (bands at 262 k-points) on 16 vCPUs, summing to 69 s.", "Our DFT code, r²SCAN single point with band energies (12 atoms, 80 k-points, bands at 1 k-point): 11 s on 4 vCPUs (AMD EPYC).", "BoltzTraP2, band interpolation and Boltzmann transport (12 atoms, 3 bands, 814 irreducible k-points): 24 s on 4 vCPUs (Intel Xeon).", "Together these used 21 vCPU-minutes."]}}